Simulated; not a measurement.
{"formula": "Sr2Ni16Ga", "space_group": "R3m", "property": "magnetic ground state among collinear orders", "method": {"name": "r²SCAN", "program": "dft", "known_error": "On metals of V to Ni other than oxides and halides in our tests, it told rightly whether a magnet has a net moment or is an antiferromagnet in 82 of 96, made strong magnets' net moments 14% too large on average, and gave moments to 13 of 22 that have no magnetic order. Its competing phases and elements may have used any of our builds. Put on one zero, their energies agreed within 0.13 meV per atom in nine of ten, but about one magnetic run in fifty ended in another state."}, "notes": ["The moments are spins alone, and a site's is that within a sphere whose radius is about 0.4 of its atom's shortest bond.", "A label such as Sr1 counts that element's sites, in the structure's order.", "Moments that are too large can reverse the polarisation's sign, as they do in iron.", "In our tests r²SCAN made most magnetic metals' net moments too large, a few by over half. A weak moment can be several times too large, and even a large one may not be real."], "caution": "Some of these results are doubtful; see the notes after them.", "values": {"magnetic_order": "ferromagnetic", "kind_of_order_is_decided_in_this_method": true, "net_moment_μB_per_formula_unit": 8.22, "magnetisation_T": 0.39, "site_moments_μB": {"Sr1": -0.05, "Sr2": -0.05, "Ni1": 0.53, "Ni2": 0.56, "Ni3": 0.57, "Ni4": 0.6, "Ni5": 0.65}, "spin_polarisation_at_fermi_level_percent": -67, "list_of_orders": [{"order": "parallel spins", "energy_meV_per_magnetic_atom": 0}, {"order": "spins opposed in none of the Ni3–Ni5 pairs at 2.37 Å and all at 2.38 Å (0.5 μB on Ni)", "energy_meV_per_magnetic_atom": 36}, {"order": "spins opposed in all of the Ni3–Ni5 pairs at 2.37 Å and none at 2.38 Å (0.2 to 0.6 μB on Ni)", "energy_meV_per_magnetic_atom": 38}, {"order": "no moments", "energy_meV_per_magnetic_atom": 49}]}, "structure": {"cell": {"a": 8.395, "c": 12.1}, "sites": [["Sr", "3a", 0, 0, 0], ["Sr", "3a", 0, 0, 0.3059], ["Ni", "3a", 0, 0, 0.5535], ["Ni", "9b", 0.162, 0.838, 0.8273], ["Ni", "9b", 0.1665, 0.8335, 0.4834], ["Ni", "9b", 0.1712, 0.8288, 0.1396], ["Ni", "18c", -0.0003, 0.2865, 0.6493], ["Ga", "3a", 0, 0, 0.7461]], "relaxed_in": "r²SCAN", "starting_structure": "a calculated one from the Alexandria database"}, "ground_state": {"method": "r²SCAN", "program": "dft", "energy_above_hull_meV_per_atom": 58}, "notes_on_the_results": {"notes": ["By their coarse meshes of k-points, the list's energies can be several meV off.", "The polarisation is averaged over about 0.1 eV, and is negative since it favours the minority spin.", "This is the lowest state found from 29 collinear starts. The list's distances and energies, per Ni, are from rougher runs with fewer k-points, on the structure relaxed from parallel spins. With the two compared states relaxed and with the full k-points, the best other state lies 34 meV per Ni higher."]}}